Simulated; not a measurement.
{"property": "capture of carriers at a defect's level", "host": "α-quartz SiO₂", "formula": "SiO2", "space_group": "P3_221", "defect": "Mg on a site of Si next to an interstitial F", "symbol": "Mg_Si–F_i", "level": "(+1/0)", "series": ["Capture at the levels of Mg_Si–F_i in α-quartz SiO₂", "Capture at the (+1/0) level of Mg_Si in α-quartz SiO₂, alone and with a neighbouring defect", "Capture at the (+1/0) level of F_i in α-quartz SiO₂, alone and with a neighbouring defect"], "method": "Every value is calculated by DFT, and not measured, in our plane-wave PAW DFT code. Each is under its method's name: the screened hybrid HSE06; DD-r²SCAN, which is r²SCAN with a share of 1/ε∞ = 0.417 of unscreened exact exchange; the middle-range hybrid HISS; or plain r²SCAN, whose gap is too narrow. The cell has 144 sites, on r²SCAN's lattice, with one mean-value k-point and smooth cutoffs centred on 510 eV (HSE06 and HISS) and 570 eV (DD-r²SCAN and r²SCAN). Each charge's start came from a search of many sites, shapes and spins in r²SCAN and HSE06, on an earlier build. HSE06 relaxed those starts. To find two states that a downhill path joins, one charge's structure is then given the other charge and relaxed. Each method relaxed both states at those spins, and followed each along the line through the minima, with closed shells kept unpolarised. Lower electronic states were searched for at both minima's structures, and not at the other points. The points take a looser SCF tolerance than the default, which moved a test's energy by under 0.2 meV. Where the carrier leaves its orbital on the defect, the difference of the two curves is extended as a straight line. Levels have Kumagai and Oba's correction (Phys. Rev. B 89, 195205), and count from that method's own band edges. The ions beyond the cell are added, as a second vibration that a point charge displaces, to the relaxation energies, Huang–Rhys factors, light, barriers and cross-sections. Cross-sections follow Alkauskas, Yan and Van de Walle (Phys. Rev. B 90, 075202), on each method's anharmonic curves. All take HSE06's electron–phonon coupling with the bands within 26 meV of the edge, uncorrected for the cell's charge, and a point charge's Sommerfeld factor at HSE06's harmonic mean mass. That analysis is by our own code. There is no spin–orbit coupling, dispersion term, vibrational entropy or narrowing of the gap by vibrations.", "lab_check": {"result": "This kind missed most of the marks that were set before it was compared with measurements. Only its levels passed. The figures are HSE06's, mostly for Si, Ge and GaN, and no gate oxide or silicon nitride was checked.", "levels": "Passed in HSE06 and DD-r²SCAN, and missed in the other two. 55 of 57 were found, and missed by 0.13 eV on average (10% of the gap), and by up to 0.67. DD-r²SCAN's missed by 0.13, HISS's by 0.18 and r²SCAN's by 0.28. Differences within a host missed by 0.14 eV, which is 90% of their mean size, though those over 0.2 eV had the right sign in 93% of pairs. The only three in oxides (Ga₂O₃ and ZnO) were all about 0.4 eV too shallow (34 to 71% of their depth). HSE06's gaps of GaN and AlN are 8% too narrow, and the other hybrids' 5 to 16% too wide. Oxides' gaps may be further off.", "relaxation_energies": "Missed. 20 were too large by 0.17 eV on average (53% of the measured mean), as an offset and not a factor, and the other hybrids' were larger still. In GaN about 0.07 eV of that comes from how the measured ones are defined. Changes within a host were good to 28%, and those over 0.1 eV had the right sign in 96% of pairs. Ten phonon energies were 37% too low, largely as they leave out the ions beyond the cell.", "light": "Missed. All 16 energies were too low, by 0.45 eV on average (17%; DD-r²SCAN's missed by 12% and HISS's by 11%) and by up to 1.3 in ZnO, though changes over 0.2 eV within a host all had the right sign. Ten widths in GaN were within 11% on average, but their order was unreliable.", "cross_sections": "Missed badly. 30 of 44 got a value. The 16 that release under three times their relaxation energy were off by a median factor of 10, and by up to 10⁵. The other 14 were off by a median factor of about 6,000, and by up to 10¹⁰ or more, nearly all too low, as were all 7 at attractive centres.", "barriers": "Missed. The cross-sections' own had a value for only 11, which missed by 0.02 eV on average, or as much as their size. Of the 16 classical barriers on the curves, 8 were under 0.1 eV, and the rest were 0.12 to 2.3 eV. So a high barrier or a small cross-section here doesn't show that the real capture is slow."}, "known_error": "A random sample, of 69 levels of 25 defects, was repeated in HSE06 in a cell about twice as large, at one k-point. In gaps over 2 eV the levels moved by 0.3% of the gap on average, the relaxation energies by 1.5% of their mean and the barriers by 5% of theirs. In narrower gaps those were 1.3%, 7% and 27%, the last mostly in a few cases. Cross-sections typically moved under twofold, but at worst by over 10⁵ (in Ge). By the later, fuller set of those repeats, about one in nine distances between the minima, and one in seven Huang–Rhys factors, moved by 10% or more. Searching 26 crossings in all coordinates changed their barriers by about 20% of their mean, and lowered 5 by over 0.1 eV. In a small cell, VASP's HSE06 repeated 172 sums of the two relaxation energies to 0.3% of their mean in the wider gaps, and to 0.5% in the narrower. In one more it ended in another electronic state, and was 55% higher. A barrier that rests on an extended curve is rough. Searching 61 defects again, with three times the random moves, found a lower state at 7 of their 183 stable charges (4%).", "definitions": "Q is the mass-weighted distance along the straight line from the higher charge's minimum (x = 0) to the lower's (x = 1). A charge's relaxation energy is its energy at the other's structure above its own minimum. Its phonon energy is from the cell's curvature along Q about that minimum, and its Huang–Rhys factor counts the phonons in its relaxation. A barrier on the curves is the least classical energy at which the two states meet, with the carrier at its band's edge. Tunnelling or a crossing off the line can make a real activation energy far lower, and a repulsive centre's field adds to it. Marcus's is (released − λ)²/4λ, for the mean relaxation energy λ, where the two are within twofold. A capture is inverted if it releases more than the final charge's relaxation energy. Light's energies are vertical ones, between the level and that band's edge. They're given where they lie in the gap and both charges keep the carrier on the defect, and don't show that it glows. A width is at half height, for a Gaussian. It takes one vibration along the line for all those in the cell, and so is narrower than they would give wherever soft and stiff ones both take part. A cross-section is for direct capture by many phonons alone, into one final structure, and is the coefficient over √(3kT/m), with the density-of-states mass. It leaves out capture through excited or hydrogen-like states, other vibrations, Auger capture and light, so a real one can be far larger. The carrier is taken to be in its band, though many oxides trap holes by themselves. A host's atom between the sites, with an empty site beside it, has sometimes just swung aside by about 1 Å, with its bonds whole. A small v is a vacancy.", "notes_with_values_in_HSE06_unless_they_name_another_method": ["Some of these results are doubtful; see the notes after them."], "band_gap_eV": {"HSE06": 7.82, "DD-r²SCAN": 10.58, "HISS": 8.97, "r²SCAN": 6.61}, "level_above_valence_band_eV": {"HSE06": 1.36, "DD-r²SCAN": 2.57, "HISS": 1.92, "r²SCAN": 0.12}, "distance_between_the_minima_u½Å": {"HSE06": 9.9, "DD-r²SCAN": 12.89, "HISS": 12.77, "r²SCAN": 10.93}, "longest_move_of_an_atom_Å": {"HSE06": 1.26, "DD-r²SCAN": 1.24, "HISS": 1.26, "r²SCAN": 1.37}, "part_of_each_relaxation_energy_from_ions_beyond_the_cell_eV": 0.33, "states": [{"charge": 1, "net_spin_μB": 0, "structure_in_HSE06": "One Mg lies between the sites, with 5 O at 1.81 to 2.36 Å. One F lies between the sites, with 1 O at 1.40 Å. A 4-fold site of Si is empty, 1.63 Å from the Mg and 2.08 Å from the F. Those two atoms are 3.09 Å apart. Of the host's other atoms, these have drawn together: O–O from 2.65 to 1.45 Å.", "relaxation_energy_eV": {"HSE06": 2.36, "DD-r²SCAN": 3.96, "HISS": 3.67, "r²SCAN": 0.94}, "phonon_energy_meV": {"HSE06": 48, "DD-r²SCAN": 56, "HISS": 58, "r²SCAN": 48}, "Huang_Rhys_factor": {"HSE06": 45.0, "DD-r²SCAN": 67.0, "HISS": 60.0, "r²SCAN": 15.0}}, {"charge": 0, "net_spin_μB": 1, "structure_in_HSE06": "One Mg lies 0.46 Å from a 4-fold site of Si, with 4 O at 1.79 to 2.05 Å. One F lies between the sites, with 1 O at 1.41 Å. Those two atoms are 2.63 Å apart.", "relaxation_energy_eV": {"HSE06": 5.11, "DD-r²SCAN": 6.11, "HISS": 5.89, "r²SCAN": 4.65}, "phonon_energy_meV": {"HSE06": 28, "DD-r²SCAN": 24, "HISS": 25, "r²SCAN": 29}, "Huang_Rhys_factor": {"HSE06": 170.0, "DD-r²SCAN": 240.0, "HISS": 230.0, "r²SCAN": 150.0}}], "electron_capture": {"reaction": "Mg_Si–F_i(+1) + e⁻ → Mg_Si–F_i(0)", "centre": "attractive", "energy_released_eV": {"HSE06": 6.47, "DD-r²SCAN": 8.01, "HISS": 7.05, "r²SCAN": 6.49}, "barrier_rests_on_an_extended_curve_in": "HSE06, DD-r²SCAN, HISS and r²SCAN", "barrier_on_the_curves_eV": {"HSE06": "0.2 to 0.3, by where the extension begins", "DD-r²SCAN": "0.3 to 0.5, by where the extension begins", "r²SCAN": "0.4 to 1.2, by where the extension begins"}, "Marcus's_barrier_eV": {"DD-r²SCAN": 0.44, "HISS": 0.27}, "emitted_light_eV": {"HSE06": 1.35, "DD-r²SCAN": 1.9, "HISS": 1.16, "r²SCAN": 1.83}, "its_width_at_0_K_eV": {"DD-r²SCAN": 1.0, "HISS": 0.86}, "no_cross_section": "The curves give none."}, "hole_capture": {"reaction": "Mg_Si–F_i(0) + h⁺ → Mg_Si–F_i(+1)", "centre": "neutral", "energy_released_eV": {"HSE06": 1.36, "DD-r²SCAN": 2.57, "HISS": 1.92, "r²SCAN": 0.12}, "barrier_rests_on_an_extended_curve_in": "r²SCAN", "Marcus's_barrier_eV": {"DD-r²SCAN": 0.3, "HISS": 0.43}, "absorbed_light_that_frees_the_carrier_eV": {"HSE06": 6.47, "DD-r²SCAN": 8.69, "HISS": 7.82, "r²SCAN": 4.77}, "doubts_on_the_cross_section": "The coupling was taken at a minimum beyond the stretch over which the curves follow one orbital, so it may be another orbital's.", "direct_multiphonon_cross_section_at_300_K_cm²": {"HSE06": "under 1e-24", "r²SCAN": "under 1e-24"}, "in_HSE06": {"coupling_eV_per_u½Å": 0.008, "coupling_taken_at": "Mg_Si–F_i(+1)", "Sommerfeld_factor_at_300_K": 1.0}}, "agreement_between_methods": {"the_level_lies": {"in the gap's lower half": "HSE06, DD-r²SCAN, HISS and r²SCAN"}, "the_electron's_capture_is": {"inverted": "HSE06, DD-r²SCAN, HISS and r²SCAN"}, "the_hole's_capture_is": {"not inverted": "HSE06, DD-r²SCAN, HISS and r²SCAN"}, "range_of_λ_among_the_hybrids_as_percent_of_its_mean": 29}, "atoms_in_HSE06": {"orbital_that_takes_the_carrier": "By Löwdin's projections at x = 0.5 and one k-point, which can make like atoms differ, it has 49% on O1 (mostly p) and 33% on O3 (mostly p), and 2% on the half of the atoms that is furthest from the defect.", "bonds_and_near_distances_that_change_most_Å_from_+1_to_0": ["O6–Mg1 2.361 → 3.662", "O5–Mg1 2.161 → 3.332", "O3–O1 1.448 → 2.573", "O1–Mg1 2.735 → 1.905", "O3–Mg1 2.041 → 1.842", "O2–Mg1 2.186 → 2.047"], "columns": "atom | place at x = 0, in Å from the defect's middle | move to x = 1, in Å | moments at x = 0 and 1, in μB | Bader charges likewise", "nearest_atoms": ["Mg1 | -1.45 0.31 -0.17 | 0.89 -0.27 0.85 | 0.00 0.01 | 1.78 1.76", "F1 | 1.58 -0.18 -0.51 | 0.22 -0.02 0.07 | 0.00 0.00 | -0.17 -0.17", "O2 | 0.55 0.64 -1.00 | 0.15 -0.05 0.16 | 0.00 0.00 | -0.73 -0.73", "O3 | -0.80 -1.51 0.47 | -0.41 -0.08 -0.34 | 0.00 0.34 | -0.94 -1.37", "O5 | -2.05 1.72 -1.70 | -0.06 0.01 -0.04 | 0.00 0.00 | -1.69 -1.68", "O6 | -3.79 0.57 -0.29 | -0.23 -0.03 -0.13 | 0.00 0.00 | -1.69 -1.68", "O7 | -2.06 -1.77 -1.77 | -0.05 -0.24 -0.51 | 0.00 0.02 | -1.67 -1.66", "Si1 | 1.07 -2.31 2.33 | 0.19 0.06 0.18 | 0.00 0.03 | 3.33 3.34"]}, "curves_in_HSE06": {"columns": "x | Q in u½Å | the cell's energy in eV above its own minimum, of Mg_Si–F_i(+1) | of Mg_Si–F_i(0). Brackets mark a point that the curve leaves out, as one charge's electrons are changing their state there or before it, and a dash one that wasn't obtained.", "points": ["-0.26 | -2.57 | 2.655 | –", "-0.20 | -2.02 | 1.447 | –", "-0.14 | -1.43 | 0.636 | (6.074)", "-0.09 | -0.88 | 0.218 | (5.569)", "0.00 | 0.00 | 0.000 | (4.782)", "0.10 | 0.99 | 0.193 | 3.556", "0.20 | 1.98 | 0.645 | 2.586", "0.30 | 2.97 | 1.205 | 1.963", "0.40 | 3.96 | 1.746 | 1.556", "0.50 | 4.95 | 2.155 | 1.243", "0.60 | 5.94 | 2.358 | 0.943", "0.70 | 6.93 | 2.366 | 0.628", "0.80 | 7.92 | 2.246 | 0.323", "0.90 | 8.91 | 2.098 | 0.091", "1.00 | 9.90 | 2.023 | 0.000", "1.13 | 11.16 | (2.167) | 0.175", "1.23 | 12.20 | (2.572) | 0.617", "1.46 | 14.42 | (4.634) | 2.647"]}, "repeats": {"HSE06_in_72_sites_at_one_k_point": {"note": "An atom ended 1.2 Å from its start. A relaxation energy is a rough one, from an extended curve.", "level_above_valence_band_eV": 1.45, "distance_u½Å": 15.23, "relaxation_energies_eV": [2.96, 5.07], "barriers_eV": {"electron": "0.1 to 0.4, by where the extension begins", "hole": "1.2 to 2.0, by where the extension begins"}}}, "host_crystal": {"primitive_cell_Å": ["4.9192 0.0000 0.0000", "-2.4596 4.2602 0.0000", "0.0000 0.0000 5.4160"], "supercell_matrix": [[-2, 1, 0], [-2, -3, 0], [2, 1, 2]], "nearest_image_Å": 13, "means_over_directions_in_r²SCAN": {"optical_permittivity": 2.4, "static_permittivity": 4.5, "mean_longitudinal_optical_phonon_meV": 124}, "masses_of_one_band_and_valley_in_HSE06": {"electron": {"density_of_states": 0.49, "harmonic_mean": 0.49}, "hole": {"density_of_states": 4.2, "harmonic_mean": 3.0}}}, "notes_on_the_results": {"notes_with_values_in_HSE06_unless_they_name_another_method": ["In Mg_Si–F_i(+1), Mg has left its site.", "The search for starts, in HSE06 or r²SCAN, met a state well under its own lowest Mg_Si–F_i(+1), at this charge or another, in which the host had rearranged further or another defect had formed. That state wasn't taken as a start.", "At the other charge's structure Mg_Si–F_i(+1) has a lower electronic state than the one whose values are given: by 0.90 eV in HSE06 (net spin 2 μB), 2.53 eV in DD-r²SCAN (net spin 2 μB), 1.88 eV in HISS (net spin 2 μB) and 0.39 eV in r²SCAN (net spin 2 μB).", "The search for starts, in HSE06 or r²SCAN, met a state well under its own lowest Mg_Si–F_i(0), at this charge or another, in which the host had rearranged further or another defect had formed. That state wasn't taken as a start.", "In HSE06 and r²SCAN the carrier changes its orbital on the defect between the minima. The curves keep to one orbital, so barriers beyond that change are less sure.", "In HSE06, DD-r²SCAN, HISS and r²SCAN a curve has a hump between the minima, so the straight line is a poor path, and its barriers, phonon energies and cross-sections may be far off.", "In DD-r²SCAN and HISS an atom ended over 0.25 Å from its start, so the values are for another structure than HSE06's.", "In r²SCAN the range of the electron's barrier includes an extension from a point at which two orbitals seem to mix, which tends to be too high.", "In r²SCAN the relaxation energy of Mg_Si–F_i(+1) is from a calculated point that the curves leave out, where the carrier has partly spread. The extended curve passes above it, at 1.44 eV, since the spreading lowers that point and the extension can overshoot, so the hole's barrier is rough.", "A level that involves a strongly relaxed state can depend on the cell. "]}, "run_times": ["HSE06 relaxation and search for lower electronic states in our DFT code, 3 runs (145 atoms): 21 to 32 s each on one H100.", "HSE06 in our DFT code: both charges' relaxations, the points of both curves, and the searches for lower electronic states, 2 runs (73 to 145 atoms): 138 to 241 s each on one H100.", "HSE06 relaxation of the perfect supercell, and band edges in the primitive cell, in our DFT code, 2 runs (72 to 144 atoms): 14 to 15 s each on one H200.", "HSE06 electron–phonon couplings with the band edges in our DFT code (145 atoms): 53 s on one H100.", "DD-r²SCAN in our DFT code: both charges' relaxations, the points of both curves, and the searches for lower electronic states (145 atoms): 409 s on one H100.", "DD-r²SCAN relaxation of the perfect supercell, and band edges in the primitive cell, in our DFT code (144 atoms): 16 s on one H200.", "HISS in our DFT code: both charges' relaxations, the points of both curves, and the searches for lower electronic states (145 atoms): 400 s on one H100.", "HISS relaxation of the perfect supercell, and band edges in the primitive cell, in our DFT code (144 atoms): 24 s on one H200.", "r²SCAN in our DFT code: both charges' relaxations, the points of both curves, and the searches for lower electronic states (145 atoms): 912 s on 32 vCPUs (Intel Xeon 6975P-C).", "r²SCAN relaxation of the perfect supercell, and band edges in the primitive cell, in our DFT code (144 atoms): 10 s on 32 vCPUs (AMD EPYC)."]}